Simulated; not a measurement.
{"formula": "Hg2CdTe3", "space_group": "Cc", "property": "dielectric response", "method": {"name": "r²SCAN perturbation theory for the field, and r²SCAN+rVV10 finite displacements for the vibrations, at 0 K", "program": "dft", "known_error": "In our tests against measurements, in r²SCAN, electronic permittivities were typically 5% off (81 crystals)."}, "caution": "Some of these results are doubtful; see the notes after them.", "values": {"static_permittivity": null, "electronic_permittivity": null, "ionic_permittivity": null, "refractive_index": null, "principal_refractive_indices": null, "birefringence": null, "reflectance_below_the_gap": null, "electronic_polarisability_Å3_per_formula_unit": null, "static_permittivity_tensor": null, "electronic_permittivity_tensor": null, "born_charges_e": null, "infrared_active_frequencies_cm-1": null, "permittivity_that_each_adds": null, "other_optical_frequencies_cm-1": null, "highest_polar_longitudinal_frequency_cm-1": null}, "structure": {"cell": {"a": 7.987, "b": 13.836, "c": 7.992, "beta": 109.48}, "sites": [["Hg", "4a", 0, 0.0832, 0], ["Hg", "4a", 0.0005, 0.25, 0.5005], ["Cd", "4a", -0.0003, 0.4166, 0.9997], ["Te", "4a", 0.3745, 0.4165, 0.1249], ["Te", "4a", 0.3755, 0.0829, 0.1256], ["Te", "4a", 0.3757, 0.2498, 0.6253]], "relaxed_in": "r²SCAN+rVV10", "starting_structure": "a calculated one from the Alexandria database"}, "ground_state": {"method": "r²SCAN+rVV10", "program": "dft", "energy_above_hull_meV_per_atom": 4, "magnetic_order": "none"}, "notes_on_the_results": {"notes": ["The numbers that follow are only as calculated, and are too unsure to count as results. In r²SCAN+rVV10 the gap is only 0.06 eV, under our limit of 0.1 eV, below which the response to a field may not be converged.", "Electronic permittivity ε∞, with the ions held: 13.56 along b, and from 13.61 to 13.72 in the plane of a and c, with a mean of 13.63. Well below the gap and above the vibrations, the mean gives a refractive index of 3.692, and the birefringence is 0.022. The least direct gap is only 0.06 eV in r²SCAN, whose gaps are usually too narrow, so the electronic permittivity and the figures that follow from it may be too large. In our tests r²SCAN's ε∞ was 7% above measurement in GaAs, but 29% in Cu₂O, whose band edge has d states.", "Born charges in e, as means over directions: Hg1 +2.94, Hg2 +2.95, Cd +2.35, Te1 −2.76, Te2 −2.70, Te3 −2.78.", "Static permittivity, with the ions free and the cell held: 20.2 along b, and from 20.2 to 20.8 in the plane of a and c, with a mean of 20.4. Of the 6.78 that the ions add to the mean permittivity, 1.52 comes from the vibration at 114 cm⁻¹ (kinetic energy 64% Te and 27% Hg), 1.35 from that at 116 cm⁻¹ (62% Te, 21% Hg and 17% Cd) and 1.28 from that at 115 cm⁻¹ (68% Te, 20% Hg and 11% Cd). The lowest vibration that adds 0.1 or more is at 27 cm⁻¹ (51% Hg, 27% Te and 22% Cd), and adds 0.36. The polar vibrations' mean frequency, weighted by what each adds and taken over inverse squares, is 62 cm⁻¹. That leaves out those under 25 cm⁻¹, which together add only 0.09.", "Optical vibrations at Γ, without the longitudinal shift, run from 17 to 152 cm⁻¹, and number 33. The lowest optical vibration's kinetic energy is 70% Hg and 28% Te, and the highest one's 65% Te and 32% Cd. With the field that a long polar wave brings, the highest frequency in any direction is 155 cm⁻¹, and that vibration's kinetic energy is 59% Te and 40% Cd.", "The lowest frequency is too near zero to tell whether the crystal would distort, since for such a vibration a real one under 20 cm⁻¹ can't be told from an imaginary one.", "Spin–orbit coupling closes the gap in r²SCAN+rVV10, so these values, which leave it out, may be far off.", "The remaining notes are on the crystal's structure and ground state.", "In r²SCAN+rVV10, a gap as narrow as this crystal's is often half the real one, or less."]}, "run_times": {"this_property": ["r²SCAN+rVV10 finite-difference Γ-point phonons with their ground state (12 atoms, 96 k-points): 7.6 min on 16 vCPUs (AMD EPYC).", "r²SCAN DFPT permittivity and Born charges with their ground state (12 atoms, 96 k-points, 7×7×7 k-mesh for the density and further k-points of its own for the field's response): 5.4 min on 16 vCPUs (AMD EPYC).", "Together these used 3.5 vCPU-hours."]}}